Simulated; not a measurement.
{"formula": "Ba2Cu4SnSb3", "space_group": "P-4m2", "property": "plasma frequency and Fermi velocity", "method": {"name": "r²SCAN", "program": "The DFT code and BoltzTraP2 26.3.1", "known_error": "In our tests on 28 metals, its plasma frequencies missed the measured ones by 13% in the median and were mostly too high, most of all in the magnets Fe and FeSn, at 1.7 and 2.6 times the measured."}, "notes": ["BoltzTraP2 interpolated the bands from 3780 irreducible k-points. The sums over the Fermi surface are at 300 K, without spin–orbit coupling. The plasma frequency is Drude's, unscreened. All electrons are taken to have one mean free path λ, which isn't calculated. Correlations that make electrons heavier are left out.", "The remaining notes are on the crystal's structure and ground state.", "r²SCAN puts grey tin, the reference for Sn, about 0.1 eV per atom too far below white tin, the metal (against the real difference in Mehl et al., arXiv:2010.07168). So a metal's formation energy can be about 0.1 eV too high for each Sn atom, as our fit to measured intermetallics also finds, with a wide scatter. That changes its energy above the hull only where elemental Sn is a competing phase."], "structure": {"cell": {"a": 4.655, "c": 10.863}, "sites": [["Ba", "2g", 0, 0.5, 0.2376], ["Cu", "1a", 0, 0, 0], ["Cu", "1b", 0.5, 0.5, 0], ["Cu", "2g", 0, 0.5, 0.6305], ["Sn", "1c", 0.5, 0.5, 0.5], ["Sb", "1d", 0, 0, 0.5], ["Sb", "2g", 0, 0.5, 0.875]], "relaxed_in": "r²SCAN", "starting_structure": "a calculated one from the Alexandria database"}, "values": {"plasma_frequency_eV": 2.85, "rms_fermi_velocity_1e5_m_per_s": 4.73, "resistivity_times_mean_free_path_1e-16_ohm_m2": 30.5, "lowest_plasma_frequency_eV": 2.09, "highest_plasma_frequency_eV": 3.17, "resistivity_times_mean_free_path_along_best_axis_1e-16_ohm_m2": 25.0, "resistivity_times_mean_free_path_along_worst_axis_1e-16_ohm_m2": 54.7}, "ground_state": {"method": "r²SCAN", "program": "dft", "energy_above_hull_meV_per_atom": 5, "magnetic_order": "none"}, "notes_on_the_results": {"notes": ["The plasma frequency is 3.17 eV in the ab plane and 2.09 along c, with a root mean square of 2.85. On their own k-mesh, these sums have 0.33 states per eV and atom at the Fermi level.", "The resistivity times λ is 25.0 × 10⁻¹⁶ Ω m² in the ab plane and 54.7 along c, with a harmonic mean of 30.5."]}, "run_times": {"this_property": ["r²SCAN single point with band energies (10 atoms, 196 k-points, bands at 40 k-points): 31 s on 4 vCPUs (AMD EPYC).", "r²SCAN single point with band energies, 14 runs (10 atoms, 196 k-points): from 20 s (bands at 98 k-points) to 53 s (bands at 945 k-points) on 16 vCPUs (AMD EPYC), summing to 9.5 min.", "BoltzTraP2, band interpolation and Boltzmann transport, 5 runs (10 atoms, 6 bands): from 7 s (40 irreducible k-points) to 25 s (1,440 irreducible k-points) on 4 vCPUs (AMD EPYC), summing to 55 s.", "BoltzTraP2, band interpolation and Boltzmann transport (10 atoms, 6 bands, 3,780 irreducible k-points): 64 s on 32 vCPUs (Intel Xeon).", "Together these used 3.2 vCPU-hours."]}}